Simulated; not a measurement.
{"formula": "Ta3Al2C", "space_group": "P4_132", "property": "lattice thermal conductivity", "of": {"temperature_K": 600}, "method": {"name": "the phonons' Boltzmann equation with three-phonon, four-phonon and isotope scattering but none by electrons, and wave-like tunnelling between branches, on forces from r²SCAN", "program": "The DFT code, phono3py 4.13 and FourPhonon 1.3, with our own scripts for the force constants", "known_error": "In our test on six metals, against the lattice's part in published calculations that have the electrons' scattering, three came within 15% and three were about 2 to 4 times too high, and four carbides and nitrides that we checked for their high values were 4 to 9 times too high."}, "notes": ["The crystal is taken as perfectly ordered, and any mixing of its elements on one kind of site, as in a solid solution, would usually lower the conductivity, and greatly if their masses differ widely.", "The conductivity is a mean over directions, for the perfect lattice as it is at 0 K, whether or not that survives to this temperature.", "The force constants were fitted to the forces in 46 randomly displaced supercells, without the long-range forces of Born charges, which need a gap.", "In r²SCAN the crystal has no gap, or one of under 0.1 eV. Heat that electrons carry, which is most of a good metal's, is left out, and so is their scattering of phonons. In our test, InAs, InSb and black phosphorus, whose calculated gaps are under 0.1 eV, came within 13% of their measured conductivities. Cu, TiC and θ-TaN came within 15% of the lattice's part in published calculations that have that scattering, but W was 4 times as high. Al was about 2 to 3.5 times as high as published even without it.", "The strongest bonds set the cubic forces' share, which says little of a loosely held atom.", "The carriers' medians are weighted by the heat that each mode carries, and that of the free path needn't be the product of the other two. These medians follow whichever modes still carry the heat, so more scattering can raise them.", "Branches are counted from the lowest at each wavevector.", "The phonons' mesh has 343 wavevectors, and a listed mode's share of the heat is that of all its equivalent wavevectors together. The modes nearest Γ also stand for the longer waves that the mesh misses, so their shares, and those of the lowest frequencies, depend on the mesh.", "Tunnelling between branches is in the conductivity, and is left out of the shares of the heat and of the medians. Tunnelling isn't calculated again for any figure in grains, with one isotope or without four-phonon scattering.", "The grains' walls are taken to scatter every phonon.", "The heat capacity and the diffusivity too are the vibrations' alone.", "The supercells' electrons are smeared by 0.2 eV, which weakens any anomaly that comes from the Fermi surface.", "Wavevectors q are in the reciprocal axes of the conventional cell.", "The values leave out spin–orbit coupling."], "caution": "Some of these results are doubtful; see the notes after them.", "values": {"conductivity_W_per_m_K": 5.6, "isotopically_pure_conductivity_W_per_m_K": 5.6, "conductivity_in_100_nm_grains_W_per_m_K": 3.4, "lattice_thermal_diffusivity_mm2_per_s": 2.1, "isochoric_heat_capacity_MJ_per_m3_K": 2.69, "heat_carriers": {"median_free_path_nm": 47, "median_speed_km_per_s": 3.1, "median_lifetime_ps": 15, "percent_of_heat_capacity_that_carries_half_the_heat": 0.56}, "frequency_below_which_heat_is_carried_cm-1": {"50%": 66, "90%": 116}, "percent_of_heat_by_frequency_cm-1": {"0 to 40": 27, "40 to 60": 19, "60 to 80": 23, "80 to 100": 18, "100 to 120": 5, "120 to 140": 2, "140 to 160": 2, "over 160": 5}, "percent_of_heat_by_branch": {"1": 24, "2": 22, "3": 37, "4": 4, "5": 2, "6": 0, "7 to 72": 11}, "modes_that_carry_the_most_heat": [{"branch": 3, "at": "q = (1/7, 0, 0)", "equivalent_wavevectors": 6, "frequency_cm-1": 38, "speed_km_per_s": 5.4, "lifetime_ps": 55, "percent_of_heat": 11.2}, {"branch": 3, "at": "q = (1/7, 1/7, 0)", "equivalent_wavevectors": 12, "frequency_cm-1": 55, "speed_km_per_s": 5.3, "lifetime_ps": 22, "percent_of_heat": 7.3}, {"branch": 3, "at": "q = (2/7, 1/7, 0)", "equivalent_wavevectors": 24, "frequency_cm-1": 81, "speed_km_per_s": 4.2, "lifetime_ps": 15, "percent_of_heat": 5.1}, {"branch": 3, "at": "q = (2/7, 1/7, 1/7)", "equivalent_wavevectors": 24, "frequency_cm-1": 88, "speed_km_per_s": 4.0, "lifetime_ps": 16, "percent_of_heat": 4.7}, {"branch": 3, "at": "q = (1/7, 1/7, 1/7)", "equivalent_wavevectors": 8, "frequency_cm-1": 66, "speed_km_per_s": 5.1, "lifetime_ps": 22, "percent_of_heat": 4.0}, {"branch": 1, "at": "q = (1/7, 1/7, 0)", "equivalent_wavevectors": 12, "frequency_cm-1": 30, "speed_km_per_s": 3.1, "lifetime_ps": 30, "percent_of_heat": 3.4}, {"branch": 1, "at": "q = (1/7, 0, 0)", "equivalent_wavevectors": 6, "frequency_cm-1": 24, "speed_km_per_s": 3.5, "lifetime_ps": 38, "percent_of_heat": 3.3}, {"branch": 2, "at": "q = (1/7, 0, 0)", "equivalent_wavevectors": 6, "frequency_cm-1": 24, "speed_km_per_s": 3.5, "lifetime_ps": 39, "percent_of_heat": 3.2}], "heat_capacity_weighted_anharmonic_linewidth_percent_of_frequency": 1.6, "cubic_forces_at_classical_thermal_displacements_percent_of_harmonic": 16, "four_phonon_percent_of_heat_carrying_phonons_scattering": 4, "tunnelling_percent_of_conductivity": 3}, "structure": {"cell": {"a": 7.059}, "sites": [["Ta", "12d", 0.125, 0.205, 0.455], ["Al", "8c", 0.0705, 0.0705, 0.0705], ["C", "4a", 0.375, 0.375, 0.375]], "relaxed_in": "r²SCAN", "starting_structure": "a calculated one from the Materials Project"}, "ground_state": {"method": "r²SCAN", "program": "dft", "energy_above_hull_meV_per_atom": 0, "magnetic_order": "none"}, "notes_on_the_results": {"notes": ["Its phonons live so long that scattering by electrons, which is left out, may well dominate. So the conductivity may be several times too high, and fall too fast with temperature.", "The conductivity would be 4% higher without four-phonon scattering, and unchanged in the relaxation-time approximation.", "Our own correction for the longest sound waves, which phono3py's mesh samples poorly, gives 15% of the conductivity.", "A separate calculation of its harmonic spectrum, by frozen waves, found no imaginary mode at its own wavevectors."]}, "run_times": {"this_property": ["Drawing of randomly displaced supercells: 2 s on 4 vCPUs (AMD EPYC).", "r²SCAN single point, 50 runs: from 27 s (72 atoms, 18 k-points) to 11 min (120 atoms, 36 k-points) on 16 vCPUs, summing to 91 min.", "phono3py and FourPhonon, phonon Boltzmann transport with three-phonon scattering and randomly sampled four-phonon processes, after a fit of force constants to given forces (24 atoms, 343 three-phonon q-points): 86 s on 16 vCPUs (AMD EPYC).", "Together these used 25 vCPU-hours."]}}